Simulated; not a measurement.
{"series": "Guests making the same hops into vacancies of amorphous Ni₆₀Nb₄₀, in which only the guest changes", "guest": "B", "host": "amorphous Ni₆₀Nb₄₀", "what": "One B atom on a site of Nb or Ni, hopping into a vacancy of that site's element beside it. A real glass needn't diffuse by vacancies, which can close up, above all when it's warm.", "method": "Plane-wave PAW DFT in our DFT code, in neutral cells at the host's own lattice, with a Gaussian smearing of 0.1 eV and no vibrational terms. r²SCAN relaxed the atoms to about 0.025 eV/Å, and ran climbing-image elastic bands to 0.06, at the one k-point (¼, ¼, ¼) and without the program's default test that a top has only one unstable direction. Its energies are single points with a search for lower electronic states, on a shifted 2×2×2 mesh, with a smooth cutoff centred on 510 eV, and are extrapolated to no smearing. PBEsol and RPBE have the same structures, scaled to the host's volume in that functional, with no relaxation or search of their own, so a very low barrier can come out negative. They start from r²SCAN's state, or for a foreign guest from V to Ni afresh, with a moment on it.", "search": "The learned potential PET-MAD-S 1.6 tried 96 random vacancies, each with up to three of its nearest like atoms. 64 stayed open at both ends of a hop with a barrier, and each took its easiest such hop. r²SCAN ran 12 of them for the host's own atom, and these are among those that it confirmed. So they aren't a fair sample of all its sites, and probably favour that atom over a guest. A guest starts from that atom's band. The potential also relaxed three bowed paths for it, and r²SCAN ran the lowest that went another way, if that was about as low. Other neighbours' hops, and the vacancy's way back round the guest, weren't tried.", "definitions": "The substitution energy is that of exchanging a host atom for the guest, with both elements as reservoirs. It and the binding count from any lower state to which the host relaxed once its atom was put back (host_settled_by_eV). A vacancy's formation energy is against its own element too. The binding is positive where the guest makes the vacancy cheaper to form. The barrier is the path's top over its start. The activation over the host's own atom is the guest's barrier, less that atom's on the same hop and less the binding. An element's reference is its crystal, relaxed in each functional: α-rhombohedral B; body-centred cubic Nb; face-centred cubic Ni (μB an atom: 0.7 in r²SCAN, 0.6 in PBEsol, 0.7 in RPBE). A rate is (kT/h) exp(−barrier/kT), with that prefactor assumed, for a guest that is already at the start. It ignores the hop back, and so is no rate of diffusion. Neighbours lie within 0.45 Å of the sum of the two covalent radii. Charges and volumes are Bader's, and are null where the program warned of unstable basins at or beside the guest, and for Be, whose charges proved erratic. Moments are Hirshfeld's, and in a host that is otherwise no magnet a small one on the cell alone may be an artefact. atoms_near lists those within 3.6 Å of the guest, by their x, y and z from it in Å. band is at the one k-point, and gives each image's distance of the guest from its start in Å, and its energy in eV. Of the other bands, an unfinished one was usually stopped as too high, so its top is no saddle, and one to no well ends under 0.05 eV below its top. band's_warnings are the program's own codes. estimated_change_at_a_relaxed_volume_eV comes from the pressures and the bulk modulus, and isn't included in any value.", "lab_check": "This missed its check. In 14 cases in glasses of metals alone, changes between guests in the main method's mean activation over the host's own atom were set against those in measured activation energies of diffusion (Hahn et al., 1987; Dörner and Mehrer, 1991; Sharma et al., 1994; Faupel et al., 2003). They were off by a mean of 0.28 eV, or 99% of their measured size, and 3 of the 6 over 0.3 eV had the right sign. No barrier, binding, substitution energy or vacancy's energy was checked by itself.", "known_errors": "Sites differ, and one guest's barriers in one host scatter by a median 60% of their mean. A missed path leaves a barrier too high. Twice as many bowed paths from another seed moved 48 barriers by a mean of 0.000 eV (0.0% of their mean size). Going from the one k-point to the mesh moved 1309 barriers of voids and vacancies by a mean of 0.05 eV (5% of their mean size), and a 3×3×3 mesh then moved 16 voids' barriers by a mean of 0.02 eV (1% of their mean size). VASP's r²SCAN, on the same structures, differed from 23 barriers by a mean of 0.005 eV (0.5% of their mean size). The test of a top's order left 13 voids' barriers unchanged, 12 of them in metallic glasses. Three more, in trial cells of nitrides, gave no comparison, as the repeat found a lower start. No larger cell was tried.", "the_host": {"cells": "3 periodic cells with no surface, chosen from four or five for a low energy and no strong Bragg peak, though so small a cell can be partly ordered or demixed. Learned potentials quenched them from the melt (NEP89, under 1 GPa, at about 1, 2 and 6 K/ps). The learned PET-MAD-S 1.6 annealed each briefly and kept whichever of 580 or more local disturbances, swaps of unlike atoms among them, lowered it, and r²SCAN relaxed it to about zero stress. Such a glass can still settle further, and a deposited film can be more porous, less pure or crystalline.", "atoms_in_a_cell": {"Nb": 40, "Ni": 60}, "in_r²SCAN_without_spin": {"density_g_cm3": 8.9, "one_cell's_rough_bulk_modulus_GPa": 210, "states_at_the_Fermi_level_per_eV_and_atom": 0.9, "mean_Bader_charges_e": {"Nb": 0.94, "Ni": -0.62}}}, "over_the_hops": {"on_Nb_sites": {"substitution_energy_eV": {"count": 2, "mean": {"r²SCAN": 1.16, "PBEsol": 1.24, "RPBE": 1.23}, "r²SCAN's_range": [0.9, 1.43], "r²SCAN's_standard_error": 0.26, "methods'_agreement_beyond_0.05_eV": {"on_each_member's_sign": {"agree": 2, "disagree": 0}, "on_each_pair's_order": {"agree": 1, "disagree": 0}}}, "binding_to_the_vacancy_eV": null, "barrier_eV": null, "activation_over_the_host's_own_atom_eV": null}, "on_Ni_sites": {"substitution_energy_eV": {"count": 2, "mean": {"r²SCAN": -0.21, "PBEsol": -0.18, "RPBE": -0.11}, "r²SCAN's_range": [-0.32, -0.11], "r²SCAN's_standard_error": 0.1, "methods'_agreement_beyond_0.05_eV": {"on_each_member's_sign": {"agree": 1, "disagree": 0, "too_close_to_tell": 1}, "on_each_pair's_order": {"agree": 1, "disagree": 0}}}, "binding_to_the_vacancy_eV": {"count": 2, "mean": {"r²SCAN": 0.14, "PBEsol": 0.13, "RPBE": 0.13}, "r²SCAN's_range": [-0.15, 0.44], "r²SCAN's_standard_error": 0.29, "methods'_agreement_beyond_0.05_eV": {"on_each_member's_sign": {"agree": 2, "disagree": 0}, "on_each_pair's_order": {"agree": 1, "disagree": 0}}}, "barrier_eV": {"count": 2, "mean": {"r²SCAN": 0.49, "PBEsol": 0.5, "RPBE": 0.47}, "r²SCAN's_range": [0.26, 0.72], "r²SCAN's_standard_error": 0.23, "methods'_agreement_beyond_0.05_eV": {"on_each_member's_sign": {"agree": 2, "disagree": 0}, "on_each_pair's_order": {"agree": 1, "disagree": 0}}}, "activation_over_the_host's_own_atom_eV": {"count": 2, "mean": {"r²SCAN": 0.01, "PBEsol": 0.07, "RPBE": 0.1}, "r²SCAN's_range": [-0.02, 0.05], "r²SCAN's_standard_error": 0.03, "methods'_agreement_beyond_0.05_eV": {"on_each_member's_sign": {"agree": 0, "disagree": 0, "too_close_to_tell": 2}, "on_each_pair's_order": {"agree": 0, "disagree": 0, "too_close_to_tell": 1}}}}}, "hops": [{"hop": 1, "cell": 1, "between_sites_of": "Nb", "no_barrier": "Beside this guest, a host atom (Nb) moved into the vacancy, so the guest doesn't make this hop.", "no_binding": "The vacancy didn't stay open beside this guest.", "substitution_energy_eV": {"r²SCAN": 1.43, "PBEsol": 1.53, "RPBE": 1.52}, "barrier_of_the_host's_own_atom_eV": {"r²SCAN": 0.83, "PBEsol": 0.89, "RPBE": 0.91}, "vacancy's_formation_energy_with_no_guest_eV": {"r²SCAN": 2.83, "PBEsol": 2.92, "RPBE": 2.54}, "in_r²SCAN": {"with_no_vacancy": {"distance_from_the_site_Å": 1.0, "neighbours": {"Nb": {"count": 5, "shortest_Å": 2.41, "mean_Å": 2.54}, "Ni": {"count": 3, "shortest_Å": 2.07, "mean_Å": 2.23}}, "charge_e": -0.91, "volume_Å³": 12.2, "moment_μB": 0.0}, "at_the_start": {"neighbours": {"Nb": {"count": 4, "shortest_Å": 2.4, "mean_Å": 2.43}, "Ni": {"count": 5, "shortest_Å": 1.99, "mean_Å": 2.23}}, "charge_e": -0.86, "volume_Å³": 9.6, "moment_μB": 0.0, "atoms_near": "Ni 0.20 1.95 0.37; Ni 0.69 -1.28 -1.47; Ni -1.41 0.12 -1.57; Nb -1.20 -2.08 0.10; Nb 0.06 -0.59 2.36; Nb 2.38 0.52 -0.19; Nb -2.26 0.55 0.79; Ni 0.52 1.32 -2.02; Ni 1.58 -1.80 0.73; Ni 2.49 0.06 2.53"}}}, {"hop": 2, "cell": 1, "between_sites_of": "Nb", "no_barrier": "Beside this guest, a host atom (Nb) moved into the vacancy, so the guest doesn't make this hop.", "left_the_site": "With no vacancy beside it, the guest slid 1.0 Å off the site.", "no_binding": "The vacancy didn't stay open beside this guest.", "substitution_energy_eV": {"r²SCAN": 0.9, "PBEsol": 0.96, "RPBE": 0.95}, "barrier_of_the_host's_own_atom_eV": {"r²SCAN": 0.77, "PBEsol": 0.83, "RPBE": 0.78}, "vacancy's_formation_energy_with_no_guest_eV": {"r²SCAN": 2.2, "PBEsol": 2.27, "RPBE": 2.02}, "in_r²SCAN": {"with_no_vacancy": {"distance_from_the_site_Å": 1.0, "neighbours": {"Nb": {"count": 2, "shortest_Å": 2.45, "mean_Å": 2.48}, "Ni": {"count": 5, "shortest_Å": 2.05, "mean_Å": 2.11}}, "charge_e": -0.47, "volume_Å³": 9.5, "moment_μB": 0.0}, "at_the_start": {"neighbours": {"Nb": {"count": 3, "shortest_Å": 2.49, "mean_Å": 2.6}, "Ni": {"count": 5, "shortest_Å": 2.03, "mean_Å": 2.08}}, "charge_e": -0.49, "volume_Å³": 9.1, "moment_μB": 0.0, "atoms_near": "Ni 1.51 -1.30 -0.40; Ni -1.47 0.14 1.45; Ni 0.93 0.18 1.86; Ni 0.70 0.82 -1.80; Ni -0.60 -1.38 -1.46; Nb -2.26 0.67 -0.79; Nb -0.30 -2.20 1.44; Nb 2.42 1.12 0.07; Nb -0.74 2.47 1.43; Ni -2.45 -1.89 0.24; Ni 0.51 3.32 -0.43; Ni -1.16 0.26 -3.30; Ni 2.89 -1.18 1.63"}}}, {"hop": 3, "cell": 2, "between_sites_of": "Ni", "barrier_eV": {"r²SCAN": 0.26, "PBEsol": 0.29, "RPBE": 0.21}, "end_over_start_eV": {"r²SCAN": -0.56, "PBEsol": -0.63, "RPBE": -0.57}, "substitution_energy_eV": {"r²SCAN": -0.11, "PBEsol": -0.08, "RPBE": 0.02}, "binding_to_the_vacancy_eV": {"r²SCAN": -0.15, "PBEsol": -0.16, "RPBE": -0.17}, "activation_over_the_host's_own_atom_eV": {"r²SCAN": 0.05, "PBEsol": 0.09, "RPBE": 0.09}, "barrier_of_the_host's_own_atom_eV": {"r²SCAN": 0.36, "PBEsol": 0.36, "RPBE": 0.3}, "vacancy's_formation_energy_with_no_guest_eV": {"r²SCAN": 2.02, "PBEsol": 2.16, "RPBE": 1.91}, "log10_of_the_hop's_rate_per_s": {"100 °C": {"r²SCAN": 9.4, "PBEsol": 9.0, "RPBE": 10.0, "spread": 1.0}, "400 °C": {"r²SCAN": 11.2, "PBEsol": 11.0, "RPBE": 11.6, "spread": 0.6}}, "in_r²SCAN": {"with_no_vacancy": {"distance_from_the_site_Å": 0.3, "neighbours": {"Nb": {"count": 5, "shortest_Å": 2.51, "mean_Å": 2.65}, "Ni": {"count": 4, "shortest_Å": 2.03, "mean_Å": 2.15}}, "charge_e": -0.69, "volume_Å³": 9.9, "moment_μB": 0.0}, "at_the_start": {"neighbours": {"Nb": {"count": 4, "shortest_Å": 2.52, "mean_Å": 2.6}, "Ni": {"count": 4, "shortest_Å": 2.02, "mean_Å": 2.16}}, "charge_e": -0.76, "volume_Å³": 11.2, "moment_μB": 0.0, "atoms_near": "Ni 1.42 0.33 1.40; Ni -1.32 0.86 -1.35; Ni 0.70 1.94 -0.95; Ni 2.15 0.11 -0.79; Nb -1.37 -2.12 -0.10; Nb 0.39 -1.10 -2.26; Nb -2.30 0.55 0.94; Nb 0.03 2.47 1.28; Nb -0.43 -1.53 2.49; Ni -0.50 0.96 3.05; Ni -1.41 3.25 -0.64"}, "at_the_top": {"neighbours": {"Nb": {"count": 3, "shortest_Å": 2.34, "mean_Å": 2.46}, "Ni": {"count": 3, "shortest_Å": 1.98, "mean_Å": 2.07}}, "charge_e": -0.63, "volume_Å³": 11.1, "moment_μB": 0.0, "atoms_near": "Ni 0.93 1.17 1.29; Ni -1.09 1.40 -1.11; Ni 1.62 1.04 -0.95; Nb -1.85 -1.41 -0.21; Nb -0.01 -0.37 -2.48; Nb -0.75 -0.78 2.30; Ni 2.80 -0.59 1.05; Nb -2.64 1.37 0.79; Ni 0.26 -2.79 -1.49; Nb 2.61 -1.25 -1.69; Ni 0.38 3.18 -1.27; Ni -0.11 -3.38 0.85; Ni -0.97 1.79 2.85; Nb -0.32 3.35 1.09"}, "moving_most_across_the_top": "the guest", "at_the_end": {"neighbours": {"Nb": {"count": 5, "shortest_Å": 2.53, "mean_Å": 2.65}, "Ni": {"count": 4, "shortest_Å": 2.09, "mean_Å": 2.18}}, "charge_e": -0.69, "volume_Å³": 10.1, "moment_μB": 0.0}, "jump_Å": 2.41, "neighbours_left_behind": 5, "other_atoms_that_moved_over_1_Å": ["Ni 1.6"], "band": [[0.0, 0.0], [1.0, 0.31], [1.8, -0.56], [2.0, -0.81], [2.3, -0.23], [2.5, -0.43], [2.4, -0.52]], "band's_warnings": ["neb_end_point"], "moved_with_spin": false, "rise_in_the_cell's_pressure_from_start_to_top_GPa": 0.04, "estimated_change_at_a_relaxed_volume_eV": {"barrier": 0.0}}, "notes_on_the_results": {"doubts": ["At the end, a host atom lies over 1 Å from its place in the hop of the host's own atom."]}}, {"hop": 4, "cell": 3, "between_sites_of": "Ni", "doubts": ["Some of these results are doubtful; see the notes after them."], "barrier_eV": {"r²SCAN": 0.72, "PBEsol": 0.72, "RPBE": 0.72}, "end_over_start_eV": {"r²SCAN": -0.54, "PBEsol": -0.58, "RPBE": -0.37}, "substitution_energy_eV": {"r²SCAN": -0.32, "PBEsol": -0.28, "RPBE": -0.23}, "binding_to_the_vacancy_eV": {"r²SCAN": 0.44, "PBEsol": 0.42, "RPBE": 0.43}, "activation_over_the_host's_own_atom_eV": {"r²SCAN": -0.02, "PBEsol": 0.05, "RPBE": 0.12}, "barrier_of_the_host's_own_atom_eV": {"r²SCAN": 0.3, "PBEsol": 0.25, "RPBE": 0.17}, "vacancy's_formation_energy_with_no_guest_eV": {"r²SCAN": 1.45, "PBEsol": 1.59, "RPBE": 1.39}, "log10_of_the_hop's_rate_per_s": {"100 °C": {"r²SCAN": 3.2, "PBEsol": 3.2, "RPBE": 3.2, "spread": 0.0}, "400 °C": {"r²SCAN": 7.8, "PBEsol": 7.8, "RPBE": 7.8, "spread": 0.0}}, "in_r²SCAN": {"with_no_vacancy": {"distance_from_the_site_Å": 0.5, "neighbours": {"Nb": {"count": 5, "shortest_Å": 2.32, "mean_Å": 2.4}, "Ni": {"count": 3, "shortest_Å": 2.08, "mean_Å": 2.24}}, "charge_e": -1.08, "volume_Å³": 10.9, "moment_μB": 0.0, "cell's_moment_μB": 1.6}, "at_the_start": {"neighbours": {"Nb": {"count": 5, "shortest_Å": 2.26, "mean_Å": 2.35}, "Ni": {"count": 2, "shortest_Å": 2.0, "mean_Å": 2.04}}, "charge_e": -1.18, "volume_Å³": 10.8, "moment_μB": 0.0, "cell's_moment_μB": 1.8, "atoms_near": "Ni -1.62 -0.57 1.03; Ni 1.51 -0.79 -1.17; Nb -0.85 1.36 -1.59; Nb 0.89 -1.10 1.77; Nb 1.73 1.53 -0.13; Nb -0.75 -1.95 -1.24; Nb -0.61 1.67 1.71; Ni -2.92 -0.02 -1.33; Ni 0.01 3.54 0.16; Nb 1.93 -3.00 0.24"}, "at_the_top": {"neighbours": {"Nb": {"count": 5, "shortest_Å": 2.32, "mean_Å": 2.49}, "Ni": {"count": 2, "shortest_Å": 1.98, "mean_Å": 2.09}}, "charge_e": -0.96, "volume_Å³": 11.8, "moment_μB": 0.0, "atoms_near": "Ni -0.21 -0.96 1.72; Ni -1.68 0.06 -1.42; Nb 0.45 1.65 1.57; Nb 0.36 1.51 -1.74; Nb 0.47 -1.93 -1.36; Nb -2.06 -1.70 0.28; Nb 2.19 -0.87 1.36; Nb 2.75 1.46 -0.43; Ni 2.75 -0.86 -1.41; Ni -1.85 2.63 -0.87; Ni -0.37 -0.74 -3.44; Nb -2.28 0.55 2.68; Nb 0.28 -3.42 1.06"}, "moving_most_across_the_top": "the guest", "at_the_end": {"neighbours": {"Nb": {"count": 3, "shortest_Å": 2.47, "mean_Å": 2.49}, "Ni": {"count": 6, "shortest_Å": 2.0, "mean_Å": 2.23}}, "charge_e": -0.64, "volume_Å³": 9.4, "moment_μB": 0.0}, "jump_Å": 3.02, "neighbours_left_behind": 4, "other_atoms_that_moved_over_1_Å": [], "band": [[0.0, 0.0], [0.1, 0.22], [0.5, 0.54], [1.2, 0.69], [2.0, 0.42], [2.7, -0.29], [3.0, -0.55]], "moved_with_spin": false, "rise_in_the_cell's_pressure_from_start_to_top_GPa": 0.08, "estimated_change_at_a_relaxed_volume_eV": {"barrier": 0.01}}, "notes_on_the_results": {"doubts": ["At the start, a host atom lies over 1 Å from its place in the hop of the host's own atom."]}}], "run_times": ["r²SCAN relaxations and elastic bands in our DFT code, for a hop into a vacancy, 4 runs (99 atoms): 28 to 43 s each on one H200.", "searches for lower electronic states, and single points in r²SCAN, PBEsol and RPBE, in our DFT code, 7 runs (99 to 100 atoms): 40 to 126 s each on one H200.", "a search for paths on the learned potential PET-MAD-S 1.6, 4 runs (99 atoms): 131 to 772 s each on 4 vCPUs (AMD EPYC, Intel Xeon).", "r²SCAN relaxations and elastic bands in our DFT code, for a hop into a vacancy, 4 runs (99 atoms): 25 to 76 s each on one H100.", "searches for lower electronic states, and single points in r²SCAN, PBEsol and RPBE, in our DFT code, 8 runs (99 to 100 atoms): 40 to 148 s each on one H100.", "r²SCAN relaxations in our DFT code, of a guest on the host's site, 4 runs (100 atoms): 213 to 301 s each on 8 vCPUs (AMD EPYC 9755).", "r²SCAN relaxation of an element's crystal in our DFT code, 3 runs (1 to 12 atoms): 7 to 9 s each on 8 vCPUs (AMD EPYC).", "PBEsol relaxation of an element's crystal in our DFT code, 3 runs (1 to 12 atoms): 7 s each on 8 vCPUs (AMD EPYC).", "RPBE relaxation of an element's crystal in our DFT code, 3 runs (1 to 12 atoms): 6 to 8 s each on 8 vCPUs (AMD EPYC)."]}